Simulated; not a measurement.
{"formula": "Ca2Pt3CuAl4", "space_group": "P-4m2", "property": "electric field gradients and quadrupole couplings", "method": {"name": "r²SCAN", "program": "dft", "known_error": "These runs use's own PAW data, which differ from the ground state's."}, "notes": ["The gradients are for atoms at rest. Vzz is the tensor's principal value of largest size. A coupling is the size of eQVzz/h, for the isotope's tabulated quadrupole moment Q (Stone, IAEA, INDC(NDS)-0833, 2021). A site's number counts its element's sites in the structure's order.", "Spin–orbit coupling is left out, which can move the gradients at and beside Pt. In our tests it moved some heavy elements' by next to nothing, and Bi's in Bi₂Se₃ by over half.", "At Ca, Cu, Al1, Al2 and Al3, a coarser mesh of k-points may change the gradient by up to a quarter, or by 0.04 × 10²¹ V/m² where it is small."], "structure": {"cell": {"a": 4.26, "c": 10.201}, "sites": [["Ca", "2g", 0, 0.5, 0.2438], ["Pt", "1a", 0, 0, 0], ["Pt", "2g", 0, 0.5, 0.6342], ["Cu", "1b", 0.5, 0.5, 0], ["Al", "1c", 0.5, 0.5, 0.5], ["Al", "1d", 0, 0, 0.5], ["Al", "2g", 0, 0.5, 0.8777]], "relaxed_in": "r²SCAN", "starting_structure": "a calculated one from the Alexandria database"}, "values": {"sites": {"Ca": {"Vzz_1e21_V_per_m2": 1.38, "asymmetry": 0.25, "isotope": "43Ca", "quadrupole_coupling_size_MHz": 1.36, "highest_NQR_line_MHz": 0.289}, "Pt1": {"Vzz_1e21_V_per_m2": 13.0, "asymmetry": 0.0, "Vzz_axis": "along c"}, "Pt2": {"Vzz_1e21_V_per_m2": -5.14, "asymmetry": 0.01, "Vzz_axis": "along c (towards a neighbouring Al)"}, "Cu": {"Vzz_1e21_V_per_m2": 3.71, "asymmetry": 0.0, "isotope": "63Cu", "quadrupole_coupling_size_MHz": 19.7, "highest_NQR_line_MHz": 9.86}, "Al1": {"Vzz_1e21_V_per_m2": 0.05, "asymmetry": 0.0, "isotope": "27Al", "quadrupole_coupling_size_MHz": 0.169, "highest_NQR_line_MHz": 0.051}, "Al2": {"Vzz_1e21_V_per_m2": -0.17, "asymmetry": 0.0, "isotope": "27Al", "quadrupole_coupling_size_MHz": 0.595, "highest_NQR_line_MHz": 0.178}, "Al3": {"Vzz_1e21_V_per_m2": 1.54, "asymmetry": 0.28, "isotope": "27Al", "quadrupole_coupling_size_MHz": 5.47, "highest_NQR_line_MHz": 1.62}}}, "ground_state": {"method": "r²SCAN", "program": "dft", "energy_above_hull_meV_per_atom": 16, "magnetic_order": "none"}, "notes_on_the_results": {"notes": ["By Löwdin's projections in the DFT code, Pt1's d orbitals hold 9.12 electrons, and dxy + dx²−y² − (dxz + dyz)/2 − dz² is −0.07, with z along the axis of Vzz; Pt2's d orbitals hold 9.10 electrons, and dxy + dx²−y² − (dxz + dyz)/2 − dz² is +0.04, with z along the axis of Vzz. These counts move charge from anions to cations, so they compare only between sites with like neighbours, and to about 0.03 electron. A positive imbalance makes Vzz more positive, but uneven p orbitals, which aren't counted, often outweigh it.", "The gradient at Pt1 and Pt2 is what is left of large parts that cancel.", "We haven't compared a gradient at Pt1 and Pt2 with measurement, so the known error doesn't cover it."]}, "run_times": {"this_property": ["r²SCAN single point with electric field gradients (10 atoms, 2,250 k-points): 3.0 min on 4 vCPUs (Intel Xeon).", "r²SCAN single point with electric field gradients on a coarser k-mesh as a check (10 atoms, 968 k-points): 51 s on 4 vCPUs (Intel Xeon).", "r²SCAN single point (10 atoms, 486 k-points): 41 s on 4 vCPUs (AMD EPYC).", "Together these used 18 vCPU-minutes."]}}